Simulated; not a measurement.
{"formula": "Ba7Zr(BO3)6", "space_group": "R-3", "property": "point defect", "of": {"defect": "La on Ba's site", "site": ["Ba", "3a", 0, 0, 0]}, "method": {"name": "HSE06 supercell at one k-point, with the atoms held where r²SCAN left them after a search in PBEsol, and corrected for its size", "program": "VASP 6.6.1, with our DFT code for the band gap and the permittivities, and pydefect 0.10.1 for the correction"}, "notes": ["Charges from +1 to −1 were calculated, in a supercell of 64 atoms whose images lie 10.0 Å apart. There, at one mean-value k-point, away from Γ, VASP relaxed twelve defect structures with PBEsol, and then, with r²SCAN, the best at each charge that the defect held. A relaxation stops, often at its first step in the second functional, once it is predicted to gain under 4 meV more in the first or 8 meV in the second, and that gain is counted. One that runs out of steps may have up to 50 meV left. The size correction (after Kumagai and Oba) uses a static permittivity of 12.1 to 12.5 by axis. Of two sites it is on the one that is lowest at a charge of +1, by 0.45 eV in PBEsol. Its other charges were started only there, and on another site its levels may differ.", "Where La has a partly filled d or f shell, its levels are less sure, since its structures and spins come from semilocal functionals, and a hybrid too can misplace such a shell.", "Only the nearest neighbours are listed, so longer bonds may be left out.", "The remaining notes are on the crystal's structure and ground state.", "The gap in r²SCAN is typically 20 to 30% too narrow, by our tests."], "caution": "Some of these results are doubtful; see the notes after them.", "structure": {"cell": {"a": 13.146, "c": 9.697}, "sites": [["Ba", "3a", 0, 0, 0], ["Ba", "18f", 0.0396, 0.4667, 0.309], ["Zr", "3b", 0, 0, 0.5], ["B", "18f", 0.0583, 0.1952, 0.248], ["O", "18f", -0.0032, 0.7459, 0.7961], ["O", "18f", 0.0382, 0.1495, 0.3839], ["O", "18f", 0.0443, 0.8656, 0.1677]], "relaxed_in": "r²SCAN", "starting_structure": "a guess, made by putting other elements into another crystal's structure, and relaxing or resizing it with learned potentials"}, "values": {"host_band_gap_eV": 5.74, "stable_charges": [1, 0], "further_charges_may_be_stable": true, "transition_levels": [{"charges": "+1/0", "above_valence_band_eV": 4.95, "below_conduction_band_eV": 0.79}]}, "ground_state": {"method": "r²SCAN", "program": "our DFT code", "energy_above_hull_meV_per_atom": 0, "magnetic_order": "none"}, "notes_on_the_results": {"notes": ["VASP then ran HSE06 on two of the defect's structures and on the perfect cell, with the atoms held. Those are the states that were stable in r²SCAN or might become so, with any other spin that lay lowest in PBEsol but that neither of the two could hold, and the hybrid hasn't tested any other charge. The valence-band top is the perfect cell's highest level, moved by r²SCAN's step from its k-point to the true top, and the gap of 5.7 eV is HSE06's by our DFT code.", "As the Fermi level rises through the gap, the defect's charge goes from +1 to 0. (+1/0) lies 4.95 eV above the valence-band top and 0.79 eV below the conduction-band bottom. No negative state was found to be stable in the gap (but no starting structure put a second electron into the first one's distortion).", "Counting from the valence-band top, the study from r²SCAN's energies, in the same gap, has (+1/0) at 4.36 eV. That study's energy at a charge of 0 isn't plain r²SCAN's, whose self-interaction tends to spread a carrier. The trapped electron's energy is taken from its orbital, as calculated in the same structure without that carrier.", "At a charge of +1, it has 6 O at 2.43 Å, where Ba had 6 O at 2.67 Å. At a charge of 0, with one unpaired electron and 89% of the atoms' spin on one Zr, it has 6 O at 2.41 to 2.46 Å, where Ba had 6 O at 2.67 Å.", "With self-interaction taken out, the study in r²SCAN traps an electron 1.39 eV from the conduction-band bottom, at a charge of 0. Methods can differ by half an eV or more on such a carrier, even on one structure.", "HSE06 often makes so wide a gap too narrow, by a few tenths of an eV or, in the widest, by over 2 eV, so levels may lie further from one edge or both than is given, and one just inside the true gap may be missed."], "on_the_method": {"known_error": "Twenty donors' levels were 0.13 eV from measured ones on average, but the eight deeper than 0.1 eV were 0.3 off and the worst 1.2."}}, "run_times": {"this_property": ["Our DFT code, r²SCAN single point (32 atoms, 3×3×3 k-mesh): 19 s on 4 vCPUs (Intel Xeon).", "Our DFT code, HSE06 single point with band energies (32 atoms, 3×3×3 k-mesh, bands at 1 k-point): 2.6 min on 16 vCPUs (AMD EPYC).", "Our DFT code, r²SCAN single point with band energies (32 atoms, 54 k-points, bands at 4 k-points): 10 s on 16 vCPUs (AMD EPYC).", "Our DFT code, r²SCAN DFPT Γ-point phonons, permittivity and Born charges with their ground state (32 atoms, 3×3×3 k-mesh, further k-points of its own for the field's response): 58 s on 16 vCPUs (AMD EPYC).", "pydefect, finite-size charge corrections, 16 runs: 1 to 3 s each on 4 vCPUs (AMD EPYC), summing to 38 s.", "Its runs, timed or not, include those on the perfect crystal, and the semilocal search for the defect's structures."]}}